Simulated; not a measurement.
{"formula": "TiOF", "space_group": "P2/m", "property": "band gap", "method": {"name": "HSE06, without phonons or spin–orbit coupling", "program": "dft", "known_error": "In our tests on seven magnetic oxides of Ti or V, HSE06's gap was 0.9 to 2.2 eV wider than the measured one."}, "notes": ["Whether the gap is direct is judged in the zone of the magnetic cell, which is twice as large as the crystal's primitive cell and folds its bands.", "HSE06 can hold up moments and open a false gap in a compound that is really a metal, as many with one d electron or a mixed valence are.", "The remaining notes are on the crystal's structure and ground state.", "r²SCAN+U can choose the wrong magnetic order, or give one to a crystal that really has none.", "A U can give moments to a compound with one d electron that really has none, as it does the metal SrVO₃, and VO₂, whose ions really pair.", "With a U, an order of the d orbitals can distort a crystal far more than it really does."], "structure": {"cell": {"a": 2.859, "b": 2.957, "c": 3.948, "beta": 91.86}, "sites": [["Ti", "1a", 0, 0, 0], ["O", "1e", 0.5, 0.5, 0], ["F", "1c", 0, 0, 0.5]], "relaxed_in": "r²SCAN+U (U = 1.4 eV on Ti)", "starting_structure": "a calculated one from the Materials Project"}, "values": {"band_gap_eV": 1.23, "gap_type": "indirect", "least_direct_gap_eV": 1.7, "sizes_of_the_largest_moments_within_atomic_spheres_μB": {"Ti": 0.62}}, "ground_state": {"method": "r²SCAN+U", "program": "dft", "energy_above_hull_meV_per_atom": 65, "band_gap_eV": 0.4, "magnetic_order": "antiferromagnetic"}, "notes_on_the_results": {"notes": ["The remaining notes are on the crystal's structure and ground state.", "The crystal's relaxation began in space group P4/mmm with 3 atoms in the primitive cell, and didn't keep that symmetry.", "The crystal lies 65 meV per atom above another structure of this formula, one from our own calculations in space group Pmn2_1."]}, "run_times": {"this_property": ["HSE06 single point with band energies (6 atoms, 120 k-points, bands at 4 k-points, spin-polarised): 16 s on 16 vCPUs (AMD EPYC)."]}}